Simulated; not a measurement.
{"material": "amorphous Sc₀.₈Al₀.₂O₁.₅ on 4H-SiC", "family": "amorphous insulators on GaN and silicon carbide", "design": {"channel": "4H-SiC", "host": "Sc", "guest": "Al", "share": 0.2, "nitrogen": 0}, "what": "one periodic stack of amorphous Sc₀.₈Al₀.₂O₁.₅ and 4H-SiC(0001), with two interfaces", "formula": "Al8Sc32C120H24O72Si120", "method": "Quenched from the melt with the learned potential PET-MAD, and partly relaxed in r²SCAN with the channel's inner planes held. The barriers use this stack's line-up, HSE06 edges for the channel, and dielectric-dependent PBE0 edges for the vibrating glass. The channel is two mirrored halves, whose backs are capped with hydrogen and face each other across a gap.", "check_against_measurements": {"summary": "Barriers for holes were compared with 18 photoemission values from three groups, mostly of simple oxides on GaN. A change of insulator within one group's values was 0.63 eV off, against 1.03 eV for predicting no change, but among the metal oxides alone it was hardly better than predicting no change. Barriers for electrons failed the same check (1.6 eV off, no better than no change), and oxynitrides, the interface's own dipole and the other properties are unchecked.", "properties": {"barrier for holes": {"bar": "missed, with an error in a change of 0.63 eV, where 0.5 was allowed and predicting no change gives 1.03", "least_change_taken_as_resolved": "0.65 eV"}}, "failed": {"barrier for electrons": "an error in a change of 1.63 eV, against a bar of 0.50 and 1.60 for predicting no change"}}, "known_limit": "Against 12 measured cases on GaN and SiC, ten of this method's conduction edges were within about 0.8 eV, as often high as low. MgO's was about 3 eV too low, and that of an oxide of Al and Ti 1.5 eV too high. So a change in the barrier for electrons between insulators was no better than predicting none.", "caveats": ["By our own rule, a cell is partly crystallised if its cations' strongest Bragg peak is over half a perfect crystal's. Glassy ones have 0.15 to 0.4 of it, and some lie between.", "The hybrid's gaps of these glasses can miss those of real films by about 2 eV either way. Silica's is 9.9 eV against a measured 8.9 (Afanas'ev and Stesmans, 2000), and MgO's barriers on GaN are 2.3 eV for holes and 0.1 for electrons, against a measured 1.2 and 2.8 (Supardan and colleagues, 2019)."], "quench_ps": 13.8, "partly_crystallised": false, "strongest_bragg_peak_of_the_cations": 0.416, "barriers_ev": {"electrons": 0.891, "holes": 2.008}, "r2scan_gap_at_one_k_point_ev": 2.693, "largest_force_left_ev_angstrom": 0.034, "structure_from_learned_potential": {"lattice_angstrom": [[9.228, 5.328, 0.0], [-9.228, 5.328, 0.0], [0.0, 0.0, 43.141]], "sites_fractional": [["Si", 0.0013, 0.5059, 0.6356], ["Si", 0.1666, 0.8383, 0.6346], ["Si", 0.9981, 0.0022, 0.6348], ["Si", 0.1663, 0.3364, 0.636], ["Si", 0.3323, 0.6685, 0.6352], ["Si", 0.3353, 0.17, 0.635], ["Si", 0.4987, 0.5007, 0.6337], ["Si", 0.6669, 0.8335, 0.6341], ["Si", 0.502, 0.0022, 0.6365], ["Si", 0.668, 0.3389, 0.6363], ["Si", 0.8314, 0.6698, 0.6349], ["Si", 0.8356, 0.1717, 0.6357], ["C", 0.167, 0.6701, 0.6205], ["C", 0.3359, 0.0038, 0.621], ["C", 0.1667, 0.1693, 0.6212], ["C", 0.3321, 0.5012, 0.6207], ["C", 0.5002, 0.8347, 0.6211], ["C", 0.501, 0.3354, 0.6204], ["C", 0.6652, 0.6671, 0.6197], ["C", 0.8322, 0.003, 0.6206], ["C", 0.6681, 0.171, 0.6219], ["C", 0.8344, 0.5039, 0.6211], ["C", 0.9982, 0.8359, 0.6206], ["C", 0.0013, 0.3381, 0.6212], ["Si", 0.1666, 0.667, 0.5769], ["Si", 0.3341, 0.0008, 0.5771], ["Si", 0.1666, 0.1671, 0.5771], ["Si", 0.3328, 0.5, 0.5768], ["Si", 0.4999, 0.8336, 0.5771], ["Si", 0.5003, 0.3334, 0.5768], ["Si", 0.6664, 0.6666, 0.5764], ["Si", 0.833, 0.0006, 0.5768], ["Si", 0.6667, 0.1674, 0.5775], ["Si", 0.8335, 0.5005, 0.5771], ["Si", 0.9995, 0.8337, 0.5768], ["Si", 0.0002, 0.3343, 0.5772], ["C", 0.1667, 0.5, 0.5624], ["C", 0.3333, 0.8333, 0.5624], ["C", 0.1667, 1.0, 0.5624], ["C", 0.3333, 0.3333, 0.5624], ["C", 0.5, 0.6667, 0.5624], ["C", 0.5, 0.1667, 0.5624], ["C", 0.6667, 0.5, 0.5624], ["C", 0.8333, 0.8333, 0.5624], ["C", 0.6667, 1.0, 0.5624], ["C", 0.8333, 0.3333, 0.5624], ["C", 0.0, 0.6667, 0.5624], ["C", 0.0, 0.1667, 0.5624], ["Si", 0.1667, 0.5, 0.5185], ["Si", 0.3333, 0.8333, 0.5185], ["Si", 0.1667, 1.0, 0.5185], ["Si", 0.3333, 0.3333, 0.5185], ["Si", 0.5, 0.6667, 0.5185], ["Si", 0.5, 0.1667, 0.5185], ["Si", 0.6667, 0.5, 0.5185], ["Si", 0.8333, 0.8333, 0.5185], ["Si", 0.6667, 1.0, 0.5185], ["Si", 0.8333, 0.3333, 0.5185], ["Si", 0.0, 0.6667, 0.5185], ["Si", 0.0, 0.1667, 0.5185], ["C", 0.1667, 0.6667, 0.5039], ["C", 0.3333, 0.0, 0.5039], ["C", 0.1667, 0.1667, 0.5039], ["C", 0.3333, 0.5, 0.5039], ["C", 0.5, 0.8333, 0.5039], ["C", 0.5, 0.3333, 0.5039], ["C", 0.6667, 0.6667, 0.5039], ["C", 0.8333, 0.0, 0.5039], ["C", 0.6667, 0.1667, 0.5039], ["C", 0.8333, 0.5, 0.5039], ["C", 0.0, 0.8333, 0.5039], ["C", 0.0, 0.3333, 0.5039], ["Si", 0.1667, 0.6667, 0.4601], ["Si", 0.3333, 0.0, 0.4601], ["Si", 0.1667, 0.1667, 0.4601], ["Si", 0.3333, 0.5, 0.4601], ["Si", 0.5, 0.8333, 0.4601], ["Si", 0.5, 0.3333, 0.4601], ["Si", 0.6667, 0.6667, 0.4601], ["Si", 0.8333, 0.0, 0.4601], ["Si", 0.6667, 0.1667, 0.4601], ["Si", 0.8333, 0.5, 0.4601], ["Si", 0.0, 0.8333, 0.4601], ["Si", 0.0, 0.3333, 0.4601], ["C", 1.0, 0.5, 0.4457], ["C", 0.1667, 0.8333, 0.4457], ["C", 0.0, 0.0, 0.4457], ["C", 0.1667, 0.3333, 0.4457], ["C", 0.3333, 0.6667, 0.4457], ["C", 0.3333, 0.1667, 0.4457], ["C", 0.5, 0.5, 0.4457], ["C", 0.6667, 0.8333, 0.4457], ["C", 0.5, 1.0, 0.4457], ["C", 0.6667, 0.3333, 0.4457], ["C", 0.8333, 0.6667, 0.4457], ["C", 0.8333, 0.1667, 0.4457], ["Si", 1.0, 0.5, 0.4018], ["Si", 0.1667, 0.8333, 0.4018], ["Si", 0.0, 0.0, 0.4018], ["Si", 0.1667, 0.3333, 0.4018], ["Si", 0.3333, 0.6667, 0.4018], ["Si", 0.3333, 0.1667, 0.4018], ["Si", 0.5, 0.5, 0.4018], ["Si", 0.6667, 0.8333, 0.4018], ["Si", 0.5, 1.0, 0.4018], ["Si", 0.6667, 0.3333, 0.4018], ["Si", 0.8333, 0.6667, 0.4018], ["Si", 0.8333, 0.1667, 0.4018], ["C", 0.1667, 0.6667, 0.3872], ["C", 0.3333, 0.0, 0.3872], ["C", 0.1667, 0.1667, 0.3872], ["C", 0.3333, 0.5, 0.3872], ["C", 0.5, 0.8333, 0.3872], ["C", 0.5, 0.3333, 0.3872], ["C", 0.6667, 0.6667, 0.3872], ["C", 0.8333, 0.0, 0.3872], ["C", 0.6667, 0.1667, 0.3872], ["C", 0.8333, 0.5, 0.3872], ["C", 0.0, 0.8333, 0.3872], ["C", 0.0, 0.3333, 0.3872], ["H", 0.1667, 0.6667, 0.3623], ["H", 0.3333, 0.0, 0.3623], ["H", 0.1667, 0.1667, 0.3623], ["H", 0.3333, 0.5, 0.3623], ["H", 0.5, 0.8333, 0.3623], ["H", 0.5, 0.3333, 0.3623], ["H", 0.6667, 0.6667, 0.3623], ["H", 0.8333, 0.0, 0.3623], ["H", 0.6667, 0.1667, 0.3623], ["H", 0.8333, 0.5, 0.3623], ["H", 0.0, 0.8333, 0.3623], ["H", 0.0, 0.3333, 0.3623], ["Si", 0.004, 0.4995, 0.9992], ["Si", 0.1681, 0.8349, 0.0002], ["Si", 0.0005, 0.0019, 0.0009], ["Si", 0.1697, 0.3344, 0.9993], ["Si", 0.3375, 0.6688, 0.9997], ["Si", 0.3327, 0.1659, 0.9987], ["Si", 0.5043, 0.504, 0.9984], ["Si", 0.6708, 0.8373, 0.0004], ["Si", 0.5006, 0.0031, 0.9992], ["Si", 0.668, 0.338, 0.9987], ["Si", 0.8332, 0.6648, 0.9989], ["Si", 0.8352, 0.1691, 0.9996], ["C", 0.1696, 0.6681, 0.014], ["C", 0.3339, 0.0009, 0.0145], ["C", 0.1683, 0.1671, 0.0143], ["C", 0.3373, 0.5025, 0.0138], ["C", 0.5028, 0.8365, 0.0139], ["C", 0.4999, 0.3349, 0.0133], ["C", 0.6695, 0.6692, 0.0141], ["C", 0.8349, 0.0022, 0.0152], ["C", 0.6673, 0.1702, 0.0134], ["C", 0.8363, 0.5005, 0.0139], ["C", 0.0001, 0.833, 0.0138], ["C", 0.0024, 0.3342, 0.0144], ["Si", 0.1672, 0.6668, 0.0581], ["Si", 0.3335, 0.0003, 0.0582], ["Si", 0.1671, 0.1669, 0.0582], ["Si", 0.3342, 0.5004, 0.0579], ["Si", 0.5004, 0.8339, 0.0581], ["Si", 0.4998, 0.3336, 0.0577], ["Si", 0.6671, 0.6669, 0.0581], ["Si", 0.8336, 0.0004, 0.0586], ["Si", 0.6667, 0.1676, 0.0578], ["Si", 0.8337, 0.4997, 0.0579], ["Si", 0.9998, 0.833, 0.0581], ["Si", 0.0003, 0.3335, 0.0581], ["C", 0.1667, 0.5, 0.0728], ["C", 0.3333, 0.8333, 0.0728], ["C", 0.1667, 1.0, 0.0728], ["C", 0.3333, 0.3333, 0.0728], ["C", 0.5, 0.6667, 0.0728], ["C", 0.5, 0.1667, 0.0728], ["C", 0.6667, 0.5, 0.0728], ["C", 0.8333, 0.8333, 0.0728], ["C", 0.6667, 1.0, 0.0728], ["C", 0.8333, 0.3333, 0.0728], ["C", 0.0, 0.6667, 0.0728], ["C", 0.0, 0.1667, 0.0728], ["Si", 0.1667, 0.5, 0.1167], ["Si", 0.3333, 0.8333, 0.1167], ["Si", 0.1667, 1.0, 0.1167], ["Si", 0.3333, 0.3333, 0.1167], ["Si", 0.5, 0.6667, 0.1167], ["Si", 0.5, 0.1667, 0.1167], ["Si", 0.6667, 0.5, 0.1167], ["Si", 0.8333, 0.8333, 0.1167], ["Si", 0.6667, 1.0, 0.1167], ["Si", 0.8333, 0.3333, 0.1167], ["Si", 0.0, 0.6667, 0.1167], ["Si", 0.0, 0.1667, 0.1167], ["C", 0.1667, 0.6667, 0.1313], ["C", 0.3333, 0.0, 0.1313], ["C", 0.1667, 0.1667, 0.1313], ["C", 0.3333, 0.5, 0.1313], ["C", 0.5, 0.8333, 0.1313], ["C", 0.5, 0.3333, 0.1313], ["C", 0.6667, 0.6667, 0.1313], ["C", 0.8333, 0.0, 0.1313], ["C", 0.6667, 0.1667, 0.1313], ["C", 0.8333, 0.5, 0.1313], ["C", 0.0, 0.8333, 0.1313], ["C", 0.0, 0.3333, 0.1313], ["Si", 0.1667, 0.6667, 0.1751], ["Si", 0.3333, 0.0, 0.1751], ["Si", 0.1667, 0.1667, 0.1751], ["Si", 0.3333, 0.5, 0.1751], ["Si", 0.5, 0.8333, 0.1751], ["Si", 0.5, 0.3333, 0.1751], ["Si", 0.6667, 0.6667, 0.1751], ["Si", 0.8333, 0.0, 0.1751], ["Si", 0.6667, 0.1667, 0.1751], ["Si", 0.8333, 0.5, 0.1751], ["Si", 0.0, 0.8333, 0.1751], ["Si", 0.0, 0.3333, 0.1751], ["C", 1.0, 0.5, 0.1896], ["C", 0.1667, 0.8333, 0.1896], ["C", 0.0, 0.0, 0.1896], ["C", 0.1667, 0.3333, 0.1896], ["C", 0.3333, 0.6667, 0.1896], ["C", 0.3333, 0.1667, 0.1896], ["C", 0.5, 0.5, 0.1896], ["C", 0.6667, 0.8333, 0.1896], ["C", 0.5, 1.0, 0.1896], ["C", 0.6667, 0.3333, 0.1896], ["C", 0.8333, 0.6667, 0.1896], ["C", 0.8333, 0.1667, 0.1896], ["Si", 1.0, 0.5, 0.2335], ["Si", 0.1667, 0.8333, 0.2335], ["Si", 0.0, 0.0, 0.2335], ["Si", 0.1667, 0.3333, 0.2335], ["Si", 0.3333, 0.6667, 0.2335], ["Si", 0.3333, 0.1667, 0.2335], ["Si", 0.5, 0.5, 0.2335], ["Si", 0.6667, 0.8333, 0.2335], ["Si", 0.5, 1.0, 0.2335], ["Si", 0.6667, 0.3333, 0.2335], ["Si", 0.8333, 0.6667, 0.2335], ["Si", 0.8333, 0.1667, 0.2335], ["C", 0.1667, 0.6667, 0.2481], ["C", 0.3333, 0.0, 0.2481], ["C", 0.1667, 0.1667, 0.2481], ["C", 0.3333, 0.5, 0.2481], ["C", 0.5, 0.8333, 0.2481], ["C", 0.5, 0.3333, 0.2481], ["C", 0.6667, 0.6667, 0.2481], ["C", 0.8333, 0.0, 0.2481], ["C", 0.6667, 0.1667, 0.2481], ["C", 0.8333, 0.5, 0.2481], ["C", 0.0, 0.8333, 0.2481], ["C", 0.0, 0.3333, 0.2481], ["H", 0.1667, 0.6667, 0.2729], ["H", 0.3333, 0.0, 0.2729], ["H", 0.1667, 0.1667, 0.2729], ["H", 0.3333, 0.5, 0.2729], ["H", 0.5, 0.8333, 0.2729], ["H", 0.5, 0.3333, 0.2729], ["H", 0.6667, 0.6667, 0.2729], ["H", 0.8333, 0.0, 0.2729], ["H", 0.6667, 0.1667, 0.2729], ["H", 0.8333, 0.5, 0.2729], ["H", 0.0, 0.8333, 0.2729], ["H", 0.0, 0.3333, 0.2729], ["O", 0.176, 0.3399, 0.9621], ["O", 0.4704, 0.8214, 0.9043], ["Sc", 0.1601, 0.4638, 0.9312], ["Al", 0.6531, 0.6579, 0.6932], ["O", 0.1634, 0.0269, 0.738], ["O", 0.6733, 0.3417, 0.793], ["Sc", 0.1608, 0.8196, 0.8332], ["Sc", 0.992, 0.8358, 0.7582], ["Sc", 0.3373, 0.5316, 0.8155], ["Sc", 0.1635, 0.1416, 0.7007], ["Al", 0.0063, 0.1662, 0.8885], ["O", 0.0034, 0.3244, 0.9012], ["Sc", 0.1612, 0.6464, 0.7676], ["O", 0.8235, 0.8552, 0.7347], ["O", 0.9723, 0.6742, 0.8479], ["O", 0.6819, 0.8503, 0.9615], ["O", 0.6601, 0.3498, 0.9603], ["O", 0.0166, 0.8255, 0.9085], ["O", 0.1644, 0.834, 0.9613], ["O", 0.6598, 0.6439, 0.9076], ["O", 0.0108, 0.5223, 0.7963], ["Sc", 0.0195, 0.3562, 0.8235], ["O", 0.3459, 0.1968, 0.7839], ["O", 0.1763, 0.6532, 0.9096], ["Al", 0.3056, 0.6538, 0.8764], ["Al", 0.5112, 0.8753, 0.8011], ["Sc", 0.8262, 0.3417, 0.8919], ["O", 0.9979, 0.1662, 0.8469], ["O", 0.1738, 0.5303, 0.7267], ["O", 0.1892, 0.5121, 0.8477], ["O", 0.3473, 0.8678, 0.7298], ["O", 0.3489, 0.7098, 0.7926], ["O", 0.3256, 0.1503, 0.9608], ["Sc", 0.6437, 0.659, 0.7581], ["Sc", 0.1472, 0.0137, 0.9308], ["Sc", 0.1969, 0.7214, 0.7005], ["O", 0.5011, 0.5059, 0.6725], ["O", 0.3231, 0.6602, 0.6731], ["O", 0.3198, 0.3259, 0.7248], ["Sc", 0.337, 0.022, 0.7624], ["Sc", 0.5031, 0.3228, 0.7044], ["Al", 0.9976, 0.0128, 0.8312], ["O", 0.65, 0.8366, 0.787], ["O", 0.6789, 0.8229, 0.6725], ["O", 0.8345, 0.3465, 0.8449], ["O", 0.6443, 0.1634, 0.8999], ["O", 0.5132, 0.5311, 0.7927], ["O", 0.812, 0.6654, 0.6731], ["Sc", 0.6636, 0.1757, 0.8225], ["Sc", 0.4956, 0.3409, 0.8128], ["O", 0.5088, 0.9973, 0.6738], ["O", 0.4866, 0.163, 0.844], ["Sc", 0.67, 0.7109, 0.8245], ["O", 0.1662, 0.339, 0.6747], ["O", 0.4865, 0.6561, 0.849], ["O", 0.8644, 0.0166, 0.9062], ["O", 0.8504, 0.1756, 0.6738], ["Sc", 0.3328, 0.8383, 0.9339], ["Sc", 0.7016, 0.2283, 0.7571], ["O", 0.9981, 0.1653, 0.7279], ["Sc", 0.8511, 0.5335, 0.7052], ["O", 0.0182, 0.5048, 0.9611], ["O", 0.171, 0.364, 0.7919], ["O", 0.8467, 0.3666, 0.7275], ["Sc", 0.1832, 0.214, 0.7669], ["Sc", 0.8213, 0.997, 0.7002], ["Sc", 0.4938, 0.492, 0.8782], ["O", 0.8267, 0.6461, 0.9609], ["O", 0.0005, 0.5117, 0.6744], ["O", 0.5185, 0.0316, 0.7834], ["Sc", 0.5091, 0.1837, 0.9319], ["Sc", 0.0011, 0.6576, 0.9334], ["O", 0.5181, 0.3533, 0.908], ["O", 0.4888, 0.0037, 0.9611], ["O", 0.9901, 0.0016, 0.9624], ["O", 0.1648, 0.1571, 0.8987], ["Sc", 0.5234, 0.6905, 0.9317], ["O", 0.6684, 0.529, 0.7223], ["O", 0.528, 0.6641, 0.7215], ["O", 0.1642, 0.8412, 0.6718], ["O", 0.6733, 0.5388, 0.845], ["O", 0.6676, 0.355, 0.6741], ["O", 0.3473, 0.6752, 0.961], ["O", 0.1665, 0.8394, 0.7846], ["O", 0.9964, 0.0237, 0.789], ["Sc", 0.3366, 0.516, 0.7055], ["O", 0.5276, 0.5247, 0.9604], ["O", 0.0239, 0.6871, 0.7312], ["O", 0.1548, 0.0033, 0.8417], ["O", 0.8197, 0.6852, 0.7861], ["Al", 0.6667, 0.5043, 0.935], ["O", 0.8207, 0.185, 0.7888], ["Sc", 0.3144, 0.1552, 0.8689], ["Sc", 0.842, 0.5323, 0.8159], ["Al", 0.8373, 0.0102, 0.945], ["O", 0.3409, 0.0174, 0.9056], ["O", 0.6865, 0.0367, 0.7298], ["Sc", 0.4985, 0.9842, 0.8745], ["O", 0.3399, 0.1822, 0.6733], ["O", 0.3142, 0.8096, 0.8558], ["O", 0.3499, 0.539, 0.9032], ["O", 0.9933, 0.008, 0.6729], ["O", 0.5129, 0.1621, 0.7288], ["O", 0.364, 0.3429, 0.8464], ["O", 0.5987, 0.9711, 0.8362], ["Al", 0.5152, 0.0018, 0.7137], ["Sc", 0.9963, 0.3403, 0.7058], ["O", 0.8481, 0.8541, 0.8462], ["Sc", 0.8205, 0.0176, 0.7676], ["Sc", 0.8533, 0.7153, 0.8795], ["O", 0.8233, 0.5204, 0.9081], ["O", 0.8335, 0.1561, 0.9623]]}, "structure_after_r2scan": {"lattice_angstrom": [[9.228, 5.328, 0.0], [-9.228, 5.328, 0.0], [0.0, 0.0, 43.141]], "sites_fractional": [["Si", 0.0003, 0.5027, 0.6357], ["Si", 0.1659, 0.8357, 0.6349], ["Si", 0.9973, 0.9991, 0.6349], ["Si", 0.1655, 0.3333, 0.6361], ["Si", 0.3317, 0.6659, 0.6354], ["Si", 0.3346, 0.1669, 0.6351], ["Si", 0.4981, 0.4982, 0.6339], ["Si", 0.6657, 0.8303, 0.6345], ["Si", 0.5011, 0.9992, 0.6367], ["Si", 0.667, 0.3355, 0.6364], ["Si", 0.8307, 0.6671, 0.6351], ["Si", 0.8343, 0.1683, 0.636], ["C", 0.1663, 0.6677, 0.6207], ["C", 0.3351, 0.0011, 0.6211], ["C", 0.1661, 0.1666, 0.6214], ["C", 0.3316, 0.4988, 0.621], ["C", 0.4996, 0.8324, 0.6213], ["C", 0.5002, 0.3331, 0.6206], ["C", 0.6646, 0.6648, 0.6199], ["C", 0.8313, 0.0, 0.6208], ["C", 0.6671, 0.1681, 0.622], ["C", 0.8336, 0.5013, 0.6213], ["C", 0.9976, 0.8333, 0.6208], ["C", 0.0004, 0.3352, 0.6215], ["Si", 0.1665, 0.6666, 0.577], ["Si", 0.334, 0.0003, 0.5772], ["Si", 0.1665, 0.1667, 0.5772], ["Si", 0.3327, 0.4995, 0.577], ["Si", 0.4998, 0.8331, 0.5772], ["Si", 0.5002, 0.333, 0.5769], ["Si", 0.6663, 0.6662, 0.5765], ["Si", 0.8327, 1.0, 0.5769], ["Si", 0.6667, 0.1669, 0.5776], ["Si", 0.8334, 0.5001, 0.5772], ["Si", 0.9993, 0.8331, 0.577], ["Si", 0.0001, 0.3338, 0.5773], ["C", 0.1667, 0.5, 0.5624], ["C", 0.3333, 0.8333, 0.5624], ["C", 0.1667, 1.0, 0.5624], ["C", 0.3333, 0.3333, 0.5624], ["C", 0.5, 0.6667, 0.5624], ["C", 0.5, 0.1667, 0.5624], ["C", 0.6667, 0.5, 0.5624], ["C", 0.8333, 0.8333, 0.5624], ["C", 0.6667, 1.0, 0.5624], ["C", 0.8333, 0.3333, 0.5624], ["C", 0.0, 0.6667, 0.5624], ["C", 0.0, 0.1667, 0.5624], ["Si", 0.1667, 0.5, 0.5185], ["Si", 0.3333, 0.8333, 0.5185], ["Si", 0.1667, 1.0, 0.5185], ["Si", 0.3333, 0.3333, 0.5185], ["Si", 0.5, 0.6667, 0.5185], ["Si", 0.5, 0.1667, 0.5185], ["Si", 0.6667, 0.5, 0.5185], ["Si", 0.8333, 0.8333, 0.5185], ["Si", 0.6667, 1.0, 0.5185], ["Si", 0.8333, 0.3333, 0.5185], ["Si", 0.0, 0.6667, 0.5185], ["Si", 0.0, 0.1667, 0.5185], ["C", 0.1667, 0.6667, 0.5039], ["C", 0.3333, 0.0, 0.5039], ["C", 0.1667, 0.1667, 0.5039], ["C", 0.3333, 0.5, 0.5039], ["C", 0.5, 0.8333, 0.5039], ["C", 0.5, 0.3333, 0.5039], ["C", 0.6667, 0.6667, 0.5039], ["C", 0.8333, 0.0, 0.5039], ["C", 0.6667, 0.1667, 0.5039], ["C", 0.8333, 0.5, 0.5039], ["C", 0.0, 0.8333, 0.5039], ["C", 0.0, 0.3333, 0.5039], ["Si", 0.1667, 0.6667, 0.4601], ["Si", 0.3333, 0.0, 0.4601], ["Si", 0.1667, 0.1667, 0.4601], ["Si", 0.3333, 0.5, 0.4601], ["Si", 0.5, 0.8333, 0.4601], ["Si", 0.5, 0.3333, 0.4601], ["Si", 0.6667, 0.6667, 0.4601], ["Si", 0.8333, 0.0, 0.4601], ["Si", 0.6667, 0.1667, 0.4601], ["Si", 0.8333, 0.5, 0.4601], ["Si", 0.0, 0.8333, 0.4601], ["Si", 0.0, 0.3333, 0.4601], ["C", 1.0, 0.5, 0.4457], ["C", 0.1667, 0.8333, 0.4457], ["C", 0.0, 0.0, 0.4457], ["C", 0.1667, 0.3333, 0.4457], ["C", 0.3333, 0.6667, 0.4457], ["C", 0.3333, 0.1667, 0.4457], ["C", 0.5, 0.5, 0.4457], ["C", 0.6667, 0.8333, 0.4457], ["C", 0.5, 1.0, 0.4457], ["C", 0.6667, 0.3333, 0.4457], ["C", 0.8333, 0.6667, 0.4457], ["C", 0.8333, 0.1667, 0.4457], ["Si", 1.0, 0.5, 0.4018], ["Si", 0.1667, 0.8333, 0.4018], ["Si", 0.0, 0.0, 0.4018], ["Si", 0.1667, 0.3333, 0.4018], ["Si", 0.3333, 0.6667, 0.4018], ["Si", 0.3333, 0.1667, 0.4018], ["Si", 0.5, 0.5, 0.4018], ["Si", 0.6667, 0.8333, 0.4018], ["Si", 0.5, 1.0, 0.4018], ["Si", 0.6667, 0.3333, 0.4018], ["Si", 0.8333, 0.6667, 0.4018], ["Si", 0.8333, 0.1667, 0.4018], ["C", 0.1667, 0.6667, 0.3872], ["C", 0.3333, 0.0, 0.3872], ["C", 0.1667, 0.1667, 0.3872], ["C", 0.3333, 0.5, 0.3872], ["C", 0.5, 0.8333, 0.3872], ["C", 0.5, 0.3333, 0.3872], ["C", 0.6667, 0.6667, 0.3872], ["C", 0.8333, 0.0, 0.3872], ["C", 0.6667, 0.1667, 0.3872], ["C", 0.8333, 0.5, 0.3872], ["C", 0.0, 0.8333, 0.3872], ["C", 0.0, 0.3333, 0.3872], ["H", 0.1667, 0.6667, 0.3623], ["H", 0.3333, 0.0, 0.3623], ["H", 0.1667, 0.1667, 0.3623], ["H", 0.3333, 0.5, 0.3623], ["H", 0.5, 0.8333, 0.3623], ["H", 0.5, 0.3333, 0.3623], ["H", 0.6667, 0.6667, 0.3623], ["H", 0.8333, 0.0, 0.3623], ["H", 0.6667, 0.1667, 0.3623], ["H", 0.8333, 0.5, 0.3623], ["H", 0.0, 0.8333, 0.3623], ["H", 0.0, 0.3333, 0.3623], ["Si", 0.002, 0.4969, 0.9996], ["Si", 0.1662, 0.8325, 0.0005], ["Si", 0.9988, 0.9996, 0.0011], ["Si", 0.1674, 0.3318, 0.9996], ["Si", 0.3355, 0.6662, 0.0], ["Si", 0.3307, 0.1634, 0.999], ["Si", 0.5023, 0.5015, 0.9989], ["Si", 0.6688, 0.8348, 0.0006], ["Si", 0.4987, 0.0004, 0.9995], ["Si", 0.6662, 0.3353, 0.9991], ["Si", 0.8313, 0.6622, 0.9992], ["Si", 0.8335, 0.1667, 0.9998], ["C", 0.168, 0.6662, 0.0141], ["C", 0.3323, 0.9987, 0.0147], ["C", 0.1666, 0.1652, 0.0144], ["C", 0.3353, 0.5001, 0.014], ["C", 0.5012, 0.8343, 0.014], ["C", 0.4983, 0.3328, 0.0135], ["C", 0.6679, 0.6672, 0.0143], ["C", 0.8333, 0.0, 0.0153], ["C", 0.666, 0.1678, 0.0134], ["C", 0.8347, 0.4984, 0.0141], ["C", 0.9984, 0.8311, 0.0138], ["C", 0.0005, 0.3319, 0.0146], ["Si", 0.167, 0.6665, 0.0581], ["Si", 0.3331, 0.9998, 0.0582], ["Si", 0.1668, 0.1665, 0.0582], ["Si", 0.3339, 0.5, 0.058], ["Si", 0.5001, 0.8335, 0.0581], ["Si", 0.4993, 0.3331, 0.0577], ["Si", 0.6669, 0.6667, 0.0581], ["Si", 0.8333, 1.0, 0.0586], ["Si", 0.6664, 0.1671, 0.0578], ["Si", 0.8334, 0.4993, 0.058], ["Si", 0.9994, 0.8326, 0.0581], ["Si", 0.9998, 0.333, 0.0581], ["C", 0.1667, 0.5, 0.0728], ["C", 0.3333, 0.8333, 0.0728], ["C", 0.1667, 1.0, 0.0728], ["C", 0.3333, 0.3333, 0.0728], ["C", 0.5, 0.6667, 0.0728], ["C", 0.5, 0.1667, 0.0728], ["C", 0.6667, 0.5, 0.0728], ["C", 0.8333, 0.8333, 0.0728], ["C", 0.6667, 1.0, 0.0728], ["C", 0.8333, 0.3333, 0.0728], ["C", 0.0, 0.6667, 0.0728], ["C", 0.0, 0.1667, 0.0728], ["Si", 0.1667, 0.5, 0.1167], ["Si", 0.3333, 0.8333, 0.1167], ["Si", 0.1667, 1.0, 0.1167], ["Si", 0.3333, 0.3333, 0.1167], ["Si", 0.5, 0.6667, 0.1167], ["Si", 0.5, 0.1667, 0.1167], ["Si", 0.6667, 0.5, 0.1167], ["Si", 0.8333, 0.8333, 0.1167], ["Si", 0.6667, 1.0, 0.1167], ["Si", 0.8333, 0.3333, 0.1167], ["Si", 0.0, 0.6667, 0.1167], ["Si", 0.0, 0.1667, 0.1167], ["C", 0.1667, 0.6667, 0.1313], ["C", 0.3333, 0.0, 0.1313], ["C", 0.1667, 0.1667, 0.1313], ["C", 0.3333, 0.5, 0.1313], ["C", 0.5, 0.8333, 0.1313], ["C", 0.5, 0.3333, 0.1313], ["C", 0.6667, 0.6667, 0.1313], ["C", 0.8333, 0.0, 0.1313], ["C", 0.6667, 0.1667, 0.1313], ["C", 0.8333, 0.5, 0.1313], ["C", 0.0, 0.8333, 0.1313], ["C", 0.0, 0.3333, 0.1313], ["Si", 0.1667, 0.6667, 0.1751], ["Si", 0.3333, 0.0, 0.1751], ["Si", 0.1667, 0.1667, 0.1751], ["Si", 0.3333, 0.5, 0.1751], ["Si", 0.5, 0.8333, 0.1751], ["Si", 0.5, 0.3333, 0.1751], ["Si", 0.6667, 0.6667, 0.1751], ["Si", 0.8333, 0.0, 0.1751], ["Si", 0.6667, 0.1667, 0.1751], ["Si", 0.8333, 0.5, 0.1751], ["Si", 0.0, 0.8333, 0.1751], ["Si", 0.0, 0.3333, 0.1751], ["C", 1.0, 0.5, 0.1896], ["C", 0.1667, 0.8333, 0.1896], ["C", 0.0, 0.0, 0.1896], ["C", 0.1667, 0.3333, 0.1896], ["C", 0.3333, 0.6667, 0.1896], ["C", 0.3333, 0.1667, 0.1896], ["C", 0.5, 0.5, 0.1896], ["C", 0.6667, 0.8333, 0.1896], ["C", 0.5, 1.0, 0.1896], ["C", 0.6667, 0.3333, 0.1896], ["C", 0.8333, 0.6667, 0.1896], ["C", 0.8333, 0.1667, 0.1896], ["Si", 1.0, 0.5, 0.2335], ["Si", 0.1667, 0.8333, 0.2335], ["Si", 0.0, 0.0, 0.2335], ["Si", 0.1667, 0.3333, 0.2335], ["Si", 0.3333, 0.6667, 0.2335], ["Si", 0.3333, 0.1667, 0.2335], ["Si", 0.5, 0.5, 0.2335], ["Si", 0.6667, 0.8333, 0.2335], ["Si", 0.5, 1.0, 0.2335], ["Si", 0.6667, 0.3333, 0.2335], ["Si", 0.8333, 0.6667, 0.2335], ["Si", 0.8333, 0.1667, 0.2335], ["C", 0.1667, 0.6667, 0.2481], ["C", 0.3333, 0.0, 0.2481], ["C", 0.1667, 0.1667, 0.2481], ["C", 0.3333, 0.5, 0.2481], ["C", 0.5, 0.8333, 0.2481], ["C", 0.5, 0.3333, 0.2481], ["C", 0.6667, 0.6667, 0.2481], ["C", 0.8333, 0.0, 0.2481], ["C", 0.6667, 0.1667, 0.2481], ["C", 0.8333, 0.5, 0.2481], ["C", 0.0, 0.8333, 0.2481], ["C", 0.0, 0.3333, 0.2481], ["H", 0.1667, 0.6667, 0.2729], ["H", 0.3333, 0.0, 0.2729], ["H", 0.1667, 0.1667, 0.2729], ["H", 0.3333, 0.5, 0.2729], ["H", 0.5, 0.8333, 0.2729], ["H", 0.5, 0.3333, 0.2729], ["H", 0.6667, 0.6667, 0.2729], ["H", 0.8333, 0.0, 0.2729], ["H", 0.6667, 0.1667, 0.2729], ["H", 0.8333, 0.5, 0.2729], ["H", 0.0, 0.8333, 0.2729], ["H", 0.0, 0.3333, 0.2729], ["O", 0.1717, 0.3351, 0.9624], ["O", 0.4651, 0.8137, 0.9046], ["Sc", 0.1549, 0.457, 0.9315], ["Al", 0.6525, 0.6531, 0.6936], ["O", 0.1601, 0.0188, 0.7383], ["O", 0.6685, 0.3313, 0.7932], ["Sc", 0.1555, 0.8067, 0.8329], ["Sc", 0.9886, 0.8258, 0.7581], ["Sc", 0.3328, 0.5211, 0.8162], ["Sc", 0.1624, 0.1341, 0.7008], ["Al", 0.0021, 0.1581, 0.8887], ["O", 0.9987, 0.3163, 0.9013], ["Sc", 0.1573, 0.636, 0.7674], ["O", 0.8193, 0.8461, 0.7347], ["O", 0.9673, 0.6634, 0.8484], ["O", 0.679, 0.8465, 0.9617], ["O", 0.6567, 0.3451, 0.9608], ["O", 0.0121, 0.8189, 0.9089], ["O", 0.1609, 0.8293, 0.9615], ["O", 0.6565, 0.6373, 0.908], ["O", 0.0081, 0.515, 0.7968], ["Sc", 0.0153, 0.3468, 0.8241], ["O", 0.3403, 0.1867, 0.7844], ["O", 0.172, 0.6465, 0.91], ["Al", 0.3003, 0.6463, 0.8771], ["Al", 0.5064, 0.8654, 0.801], ["Sc", 0.8212, 0.3339, 0.892], ["O", 0.9956, 0.157, 0.8472], ["O", 0.1722, 0.5226, 0.7268], ["O", 0.185, 0.5033, 0.8484], ["O", 0.3452, 0.8603, 0.7299], ["O", 0.3438, 0.7, 0.7933], ["O", 0.3226, 0.1462, 0.9611], ["Sc", 0.6397, 0.6484, 0.7586], ["Sc", 0.1439, 0.0077, 0.9314], ["Sc", 0.1942, 0.7152, 0.7003], ["O", 0.5008, 0.5018, 0.6728], ["O", 0.3217, 0.6558, 0.6734], ["O", 0.3178, 0.3185, 0.7251], ["Sc", 0.3331, 0.013, 0.7625], ["Sc", 0.5016, 0.3162, 0.7043], ["Al", 0.994, 0.0032, 0.8311], ["O", 0.6461, 0.8272, 0.7873], ["O", 0.6763, 0.8177, 0.6729], ["O", 0.8292, 0.3355, 0.8451], ["O", 0.64, 0.1559, 0.9004], ["O", 0.5095, 0.5217, 0.7932], ["O", 0.8108, 0.6611, 0.6734], ["Sc", 0.6585, 0.1647, 0.8223], ["Sc", 0.491, 0.3309, 0.8131], ["O", 0.5073, 0.9935, 0.674], ["O", 0.4825, 0.153, 0.8446], ["Sc", 0.6654, 0.7027, 0.8249], ["O", 0.1654, 0.3338, 0.6749], ["O", 0.4821, 0.6465, 0.8494], ["O", 0.8602, 0.0097, 0.9066], ["O", 0.8485, 0.1699, 0.6741], ["Sc", 0.3295, 0.8329, 0.9343], ["Sc", 0.6997, 0.221, 0.7571], ["O", 0.9961, 0.1578, 0.728], ["Sc", 0.848, 0.525, 0.7047], ["O", 0.0156, 0.5009, 0.9616], ["O", 0.1664, 0.3535, 0.7927], ["O", 0.8459, 0.3597, 0.7278], ["Sc", 0.1791, 0.2056, 0.7668], ["Sc", 0.8195, 0.991, 0.7002], ["Sc", 0.4893, 0.4835, 0.8789], ["O", 0.8237, 0.6416, 0.9612], ["O", 0.9999, 0.507, 0.6746], ["O", 0.5135, 0.0218, 0.7838], ["Sc", 0.5057, 0.1785, 0.9325], ["Sc", 0.9968, 0.6513, 0.9339], ["O", 0.5164, 0.3493, 0.909], ["O", 0.4849, 0.9987, 0.9614], ["O", 0.9872, 0.9973, 0.9626], ["O", 0.1605, 0.149, 0.8989], ["Sc", 0.5206, 0.685, 0.9322], ["O", 0.667, 0.5215, 0.7226], ["O", 0.5256, 0.6554, 0.7219], ["O", 0.1628, 0.8373, 0.6722], ["O", 0.6689, 0.5299, 0.8452], ["O", 0.6669, 0.3498, 0.6743], ["O", 0.3449, 0.6715, 0.9613], ["O", 0.1626, 0.8299, 0.7843], ["O", 0.9925, 0.014, 0.7891], ["Sc", 0.335, 0.5091, 0.7051], ["O", 0.5247, 0.5209, 0.9608], ["O", 0.021, 0.6781, 0.7313], ["O", 0.1494, 0.9908, 0.8416], ["O", 0.8164, 0.676, 0.7865], ["Al", 0.6635, 0.4989, 0.9356], ["O", 0.8164, 0.1748, 0.7889], ["Sc", 0.3068, 0.1427, 0.8687], ["Sc", 0.8372, 0.523, 0.8162], ["Al", 0.8344, 0.0057, 0.9453], ["O", 0.3371, 0.0117, 0.9061], ["O", 0.6833, 0.0289, 0.7302], ["Sc", 0.4952, 0.9768, 0.8747], ["O", 0.3389, 0.1777, 0.6734], ["O", 0.3093, 0.8016, 0.8564], ["O", 0.3462, 0.5325, 0.9036], ["O", 0.9919, 0.0036, 0.6731], ["O", 0.5103, 0.1548, 0.7291], ["O", 0.3605, 0.3332, 0.8469], ["O", 0.5936, 0.9607, 0.8362], ["Al", 0.5126, 0.9948, 0.7137], ["Sc", 0.9952, 0.3341, 0.7056], ["O", 0.8445, 0.8456, 0.8463], ["Sc", 0.8164, 0.0076, 0.7677], ["Sc", 0.8499, 0.708, 0.8799], ["O", 0.8192, 0.5131, 0.9087], ["O", 0.8316, 0.152, 0.9625]]}, "definitions": "The barrier for holes is the channel's valence edge less the insulator's, and that for electrons is the insulator's conduction edge less the channel's. By our own rule, the glass's valence edge passes over one filled level for every 20 anions, which in oxides usually puts it 0.2 to 0.7 eV under the highest, and with nitrogen can put it further. Its conduction edge passes over up to as many empty levels that are spread over fewer than ten atoms.", "run_times": ["r²SCAN and HSE06 on the channel's crystal (8 atoms): 8 s on 16 vCPUs (Intel Xeon).", "melt, quench and vibrations of the glass with PET-MAD, 6 runs (110 atoms): 2,242 to 2,596 s each on 4 vCPUs (AMD EPYC).", "r²SCAN relaxation of the glass in the DFT code, 6 runs (110 atoms): 73 to 520 s each on 16 vCPUs (AMD EPYC, Intel Xeon).", "levels of the glass in the DFT code, once with HSE06 and twice with dielectric-dependent PBE0, 6 runs (110 atoms): 226 to 497 s each on 16 vCPUs (AMD EPYC, Intel Xeon).", "melt and quench of the insulator on the channel with PET-MAD, 10 runs (280 atoms): 595 to 3,584 s each on 16 vCPUs (AMD EPYC, Intel Xeon).", "r²SCAN relaxation of the stack in the DFT code, 10 runs (376 atoms): 177 to 753 s each on 16 vCPUs (AMD EPYC, Intel Xeon)."]}